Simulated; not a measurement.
{"material": "amorphous Cu₆₁Ni₁₈Ta₁₃Zr₈", "family": "amorphous metals", "design": {"base": "Cu", "second": "Zr", "second_percent": 8, "third": "Ta", "third_percent": 13, "fourth": "Ni", "fourth_percent": 18}, "nominal_atomic_percent": {"Cu": 61.0, "Ni": 18.0, "Ta": 13.0, "Zr": 8.0}, "method": "One cell of this glass, which learned potentials quenched from the melt and DFT then relaxed. One cell's values scatter about the glass's. So fast a quench leaves more disorder than a real glass has, and the composition may really crystallise or unmix. VASP then calculated the cells in r²SCAN at one k-point, without spin. A cell counts as relaxed if no force is over 0.15 eV/Å. For the moduli, our DFT code relaxed the atoms of this cell further, to a tolerance of 0.01 eV/Å, in r²SCAN at one k-point, at VASP's volume and with spin treated as in VASP. Atoms moved by up to 1.54 Å, so the moduli are of a slightly different structure from the other values'. Our DFT code then relaxed the atoms again under each of six strains, at ±1%. A cell gives no moduli if an atom then moves by over 0.15 Å. One k-point is coarse for a metal, so a finer mesh could move the moduli either way. The moduli are Voigt's averages, an upper bound. Neighbours are counted within the mean of their solid-angle shells, and their means are over the atoms. The mean bond length averages each kind of bond's median. The formation energy is from the elements' crystals and molecules, whose runs had their own cutoff and k-meshes, with no correction.", "check_against_measurements": {"summary": "Against measurements on amorphous metals, this method's mean error, and its root-mean-square error in a change, were: density 3% high and 9% (31 cases); Young's modulus 9% low and 17% (58 cases, and 2 with no value). Over amorphous materials of all sorts, they were 1% high and 2% for 50 bond lengths, and 1% high and 13% for 53 coordination numbers. No formation energy or thermal conductivity was compared. Magnetisations were compared almost only for alloys rich in Fe, Co and Ni. The spins start parallel, so a dilute alloy can keep a moment here and really be no ferromagnet, as Co₄₅Y₅₅ did, with 0.12 T. Moduli for which DFT relaxed the atoms under strain, as here, weren't compared with measurements. In those that were, a learned potential proposed how the atoms shift, which relaxes them less fully, and so gives stiffer values. So this record's method is probably further below measured moduli, on average, than that comparison shows.", "properties": {"density": {"bar": "missed, with an error in a change of 9%, against a bar of 5.5% and 80% for predicting no change", "least_change_taken_as_resolved": "10%"}, "Young's modulus": {"bar": "unchecked", "least_change_taken_as_resolved": "22%"}}}, "atoms_in_the_cell": {"Cu": 61, "Ni": 18, "Ta": 13, "Zr": 8}, "density_g_per_cm3": 10.125, "youngs_modulus_gpa": 94.402, "mean_coordination": 12.24, "mean_bond_length_angstrom": 2.643, "formation_energy_ev_per_atom": 0.004, "bulk_modulus_gpa": 163.253, "shear_modulus_gpa": 33.628, "failures": [], "structure_from_the_learned_potential": {"cubic_cell_side_angstrom": 10.96, "positions_angstrom": {"Cu": [[4.313, 10.412, 5.716], [5.243, 5.908, 5.682], [1.524, 6.538, 6.727], [2.861, 5.368, 4.772], [0.538, 6.333, 4.527], [10.655, 6.568, 8.584], [7.366, 5.129, 4.197], [5.992, 0.566, 1.332], [7.96, 7.42, 8.429], [3.794, 8.28, 2.021], [7.974, 6.676, 1.916], [3.974, 1.832, 6.387], [10.823, 8.303, 3.325], [5.345, 6.957, 0.844], [0.334, 10.57, 4.009], [10.286, 2.886, 2.334], [8.162, 9.772, 7.299], [4.898, 3.862, 4.498], [7.525, 2.99, 8.49], [2.11, 0.405, 5.321], [8.387, 4.284, 1.827], [6.731, 1.271, 10.086], [7.945, 4.014, 6.196], [9.686, 8.192, 1.168], [9.093, 6.87, 4.177], [4.053, 5.945, 2.837], [2.764, 4.069, 10.04], [7.967, 2.824, 3.885], [1.93, 7.21, 2.807], [2.078, 6.409, 9.101], [9.809, 4.335, 4.292], [6.687, 3.145, 0.398], [4.556, 4.534, 0.674], [1.213, 4.094, 3.279], [7.773, 6.513, 6.19], [7.181, 0.405, 3.417], [2.605, 2.846, 4.739], [5.609, 9.318, 0.576], [6.164, 5.107, 2.224], [5.75, 3.43, 6.88], [7.501, 9.212, 2.219], [2.674, 6.145, 0.675], [1.254, 8.565, 7.991], [5.964, 2.756, 2.576], [7.59, 8.054, 10.92], [0.56, 5.038, 10.383], [0.196, 2.086, 4.88], [6.103, 8.104, 6.709], [5.721, 7.765, 9.351], [0.896, 8.813, 5.511], [9.896, 8.068, 6.731], [0.928, 4.274, 5.74], [8.199, 10.538, 0.295], [8.25, 1.708, 1.569], [5.254, 3.496, 9.349], [6.858, 9.864, 9.36], [1.617, 2.191, 6.912], [3.936, 7.16, 7.662], [8.752, 5.098, 8.366], [4.348, 5.87, 9.678], [10.027, 5.64, 6.378]], "Ni": [[2.219, 0.491, 10.747], [0.747, 7.548, 10.85], [3.655, 10.613, 1.447], [9.692, 10.238, 2.22], [4.69, 9.491, 7.959], [3.451, 1.983, 8.837], [6.127, 1.792, 5.226], [9.483, 1.022, 3.701], [4.601, 0.041, 9.948], [0.852, 4.431, 8.111], [0.621, 10.53, 9.315], [3.394, 3.416, 2.481], [2.606, 9.833, 3.507], [1.265, 3.133, 0.821], [9.39, 6.238, 10.66], [6.115, 5.621, 7.914], [5.214, 9.729, 3.265], [6.612, 10.184, 5.423]], "Ta": [[1.595, 1.375, 2.497], [3.963, 2.044, 0.466], [8.888, 9.553, 4.706], [5.911, 0.694, 7.674], [10.785, 10.954, 6.838], [2.709, 10.852, 7.898], [0.93, 2.192, 9.361], [1.167, 9.587, 1.371], [9.479, 3.362, 10.451], [10.57, 0.874, 0.521], [9.085, 0.885, 8.94], [8.38, 1.174, 5.976], [10.024, 2.962, 7.324]], "Zr": [[3.42, 8.017, 5.163], [4.299, 1.08, 3.612], [3.353, 4.403, 7.372], [10.747, 5.766, 1.834], [6.292, 7.59, 3.889], [7.004, 5.458, 10.346], [3.207, 8.716, 10.155], [9.808, 8.943, 9.548]]}}, "structure_relaxed_by_dft": {"cubic_cell_side_angstrom": 10.954, "positions_angstrom": {"Cu": [[4.258, 10.275, 5.715], [5.272, 5.879, 5.685], [1.523, 6.564, 6.701], [2.932, 5.255, 4.759], [0.639, 6.313, 4.449], [10.707, 6.638, 8.603], [7.492, 5.182, 4.179], [5.998, 0.493, 1.335], [8.0, 7.439, 8.441], [3.773, 8.281, 1.978], [7.942, 6.623, 1.906], [3.937, 1.79, 6.423], [10.845, 8.34, 3.366], [5.381, 6.931, 0.87], [0.334, 10.619, 3.95], [10.315, 2.847, 2.288], [8.162, 9.783, 7.344], [5.01, 3.823, 4.453], [7.519, 3.061, 8.478], [2.083, 0.372, 5.364], [8.361, 4.23, 1.874], [6.616, 1.263, 10.06], [7.928, 4.109, 6.234], [9.649, 8.229, 1.273], [9.162, 6.895, 4.169], [4.011, 5.98, 2.813], [2.766, 4.091, 10.033], [7.818, 2.839, 3.942], [1.835, 7.218, 2.588], [2.083, 6.397, 9.096], [9.819, 4.249, 4.298], [6.753, 3.13, 0.35], [4.623, 4.54, 0.647], [1.245, 4.088, 3.248], [7.81, 6.613, 6.169], [7.151, 0.385, 3.448], [2.638, 2.801, 4.704], [5.538, 9.292, 0.516], [6.122, 5.064, 2.321], [5.734, 3.42, 6.866], [7.46, 9.22, 2.223], [2.721, 6.113, 0.604], [1.279, 8.599, 7.978], [5.93, 2.681, 2.476], [7.567, 8.067, 10.931], [0.505, 5.0, 10.326], [0.246, 2.06, 4.89], [6.05, 8.108, 6.679], [5.723, 7.764, 9.351], [0.933, 8.874, 5.501], [9.931, 8.129, 6.761], [0.945, 4.271, 5.703], [8.187, 10.529, 0.302], [8.253, 1.669, 1.613], [5.243, 3.513, 9.329], [6.83, 9.885, 9.371], [1.62, 2.215, 6.911], [3.945, 7.162, 7.602], [8.894, 5.113, 8.417], [4.378, 5.868, 9.621], [10.06, 5.677, 6.346]], "Ni": [[2.214, 0.581, 10.736], [0.742, 7.484, 0.005], [3.63, 10.607, 1.432], [9.623, 10.321, 2.273], [4.673, 9.481, 7.974], [3.441, 2.008, 8.864], [6.035, 1.719, 5.26], [9.434, 1.097, 3.795], [4.51, 0.01, 9.934], [0.815, 4.441, 8.059], [0.638, 10.544, 9.337], [3.438, 3.442, 2.476], [2.607, 9.811, 3.529], [1.313, 3.122, 0.791], [9.38, 6.34, 10.673], [6.203, 5.602, 7.9], [5.177, 9.668, 3.301], [6.593, 10.182, 5.463]], "Ta": [[1.644, 1.41, 2.464], [3.998, 2.049, 0.508], [8.875, 9.584, 4.757], [5.919, 0.672, 7.639], [10.712, 0.023, 6.867], [2.698, 10.873, 7.932], [0.868, 2.228, 9.342], [1.152, 9.593, 1.394], [9.486, 3.323, 10.506], [10.585, 0.805, 0.52], [9.021, 0.944, 9.001], [8.3, 1.189, 5.992], [10.009, 2.939, 7.274]], "Zr": [[3.366, 7.872, 4.987], [4.293, 1.022, 3.618], [3.309, 4.405, 7.357], [10.701, 5.688, 1.8], [6.323, 7.574, 3.882], [7.055, 5.444, 10.312], [3.127, 8.693, 10.139], [9.857, 8.955, 9.622]]}}, "run_times": ["tight r²SCAN relaxation in our DFT code, 5 runs (100 atoms): 33 to 176 s each on 16 vCPUs (AMD EPYC, Intel Xeon).", "r²SCAN relaxations in our DFT code at a strain of each sign, 25 runs (100 atoms): 83 to 262 s each on 16 vCPUs (AMD EPYC, Intel Xeon)."]}